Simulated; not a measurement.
{"formula": "C10H6O4", "space_group": "Fdd2", "property": "band gap", "method": {"name": "HSE06, without phonons or spin–orbit coupling, but for the values that name the coupling", "program": "dft", "known_error": ""}, "notes": ["HSE06's band edges were sought on its k-mesh, at points where the ground state's bands lie at or near their edges, and where its own levels pointed to a narrower gap. So a place that symmetry doesn't fix is usually taken from those bands, and is only rough.", "Coordinates of k are in the reciprocal axes of the conventional cell."], "values": {"band_gap_eV": 2.89, "gap_type": "indirect", "valence_top_at": "Γ", "conduction_bottom_at": "near k = (0, 0, 0.49)", "least_direct_gap_eV": 3.26, "least_direct_gap_at": "Γ", "band_gap_with_spin_orbit_eV": 2.89}, "structure": {"cell": {"a": 14.665, "b": 29.849, "c": 3.541}, "sites": [["C", "16b", 0.0014, 0.0256, 0], ["C", "16b", 0.0357, 0.1782, 0.5906], ["C", "16b", 0.0799, 0.4521, 0.6219], ["C", "16b", 0.0873, 0.1426, 0.4733], ["C", "16b", 0.0891, 0.2167, 0.5269], ["H", "16b", 0.0324, 0.3234, 0.205], ["H", "16b", 0.0757, 0.1069, 0.473], ["H", "16b", 0.0723, 0.2511, 0.5884], ["O", "16b", 0.0692, 0.0451, 0.8772], ["O", "16b", 0.0814, 0.4063, 0.5911]], "relaxed_in": "r²SCAN+rVV10", "starting_structure": "a measured one from the Crystallography Open Database"}, "ground_state": {"method": "r²SCAN+rVV10", "program": "dft", "energy_above_hull_meV_per_atom": 351, "band_gap_eV": 2.18, "magnetic_order": "none"}, "notes_on_the_results": {"notes": ["Spin–orbit coupling doesn't change the gap in r²SCAN on this structure, and so is taken not to change HSE06's.", "The remaining notes are on the crystal's structure and ground state.", "Its volume ends 10% smaller and its cell's c ends 6% shorter than in the measured structure from which it began. The calculation leaves out thermal and zero-point expansion."]}, "run_times": {"this_property": ["HSE06 single point with band energies (40 atoms, 40 k-points, bands at 3 k-points): 49 s on 16 vCPUs (AMD EPYC).", "r²SCAN single point (40 atoms, 40 k-points): 17 s on 4 vCPUs (AMD EPYC).", "r²SCAN single point (40 atoms, 192 k-points): 19 s on 16 vCPUs (AMD EPYC).", "r²SCAN single point with band energies, 3 runs (40 atoms, 40 k-points): from 11 s (bands at 11 k-points) to 22 s (bands at 73 k-points) on 16 vCPUs (AMD EPYC), summing to 44 s.", "r²SCAN+SOC single point with band energies (40 atoms, 40 k-points, with a search for the band edges over many further k-points): 50 s on 16 vCPUs (AMD EPYC).", "Together these used 44 vCPU-minutes.", "Of these, the runs added for a study of the band edges with spin–orbit coupling (methods run: r²SCAN, r²SCAN+SOC) used 31 vCPU-minutes.", "A calculation may also rest on runs that weren't added for it."]}}